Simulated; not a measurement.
{"formula": "Cu3NbTe4", "space_group": "P-43m", "property": "refractive index and optical absorption", "method": {"name": "r²SCAN+rVV10 by independent particles, moved to HSE06's gap, without excitons, local fields, phonons or spin–orbit coupling", "program": "dft", "known_error": "In our tests on 54 crystals with direct gaps over 1.2 eV, it missed the refractive index measured below the gap by 3% on average, while Abbe numbers were about a quarter too high, and absorption near the edge was often only half the measured."}, "notes": ["If p, d or f levels of Te form a band edge, spin–orbit coupling mixes them, which can brighten a weak or forbidden transition, though not one that parity forbids.", "The onsets share the error of HSE06's gap. In our tests on nine compounds of Cu with an early transition metal, HSE06 was usually too wide, by 0.3 eV on average, and in two such oxides of Ag it was within 0.25.", "Coordinates of k are in the reciprocal axes of the conventional cell.", "The remaining notes are on the crystal's structure and ground state.", "r²SCAN+rVV10 puts Cu's and Ag's filled d levels too high, so such a compound's gap is typically 0.6 to 1.1 eV too narrow, and can close."], "caution": "Some of these results are doubtful; see the notes after them.", "structure": {"cell": {"a": 5.905}, "sites": [["Cu", "3c", 0, 0.5, 0.5], ["Nb", "1b", 0.5, 0.5, 0.5], ["Te", "4e", 0.2407, 0.2407, 0.2407]], "relaxed_in": "r²SCAN+rVV10", "starting_structure": "a calculated one from the Materials Project"}, "values": {"refractive_index_at_long_wavelengths": 3.15, "electronic_permittivity": 9.93, "refractive_index_at_589_nm": 4.13, "abbe_number": null, "onset_of_direct_absorption_at_1_per_μm_eV": 2.09, "onset_above_band_gap_eV": 0.57, "onset_of_direct_absorption_at_10_per_μm_eV": 2.32, "direct_absorption_at_589_nm_per_μm": 1.5, "efficiency_of_an_ideal_solar_cell_0.5_μm_thick_by_direct_absorption_percent": 14.3}, "ground_state": {"method": "r²SCAN+rVV10", "program": "dft", "energy_above_hull_meV_per_atom": 0, "magnetic_order": "none"}, "notes_on_the_results": {"notes": ["Every transition is moved up by 0.47 eV, which makes the least direct gap 2.01 eV, as in HSE06. The band gap in HSE06 is 1.52 eV, and without phonons nothing is absorbed between the two.", "The transition across r²SCAN+rVV10's least direct gap, at a point near k = (0.5, 0.5, 0.17), is forbidden or nearly so: its Kane energy 2|p|²/m is under 0.01 eV. The first transition at that point whose mean Kane energy is 1 eV or more lies 1.00 eV higher.", "Up to 9 eV, the mean ε₂, smoothed, has peaks of 18 at 2.8 eV, 14 at 3.8 eV, 10 at 5.5 eV and 7.3 at 7.1 eV.", "Light of 589 nm lies above the direct gap, so the index there is the real part of a complex one, which we haven't tested and which can change fast with the wavelength. The index rises by 0.9666 from 656 to 486 nm, for an Abbe number of 3.3, which doesn't count, since the crystal absorbs at or near those wavelengths.", "Sunlight (AM1.5G) offers 28.4 mA/cm² above the band gap of 1.52 eV, of which a film 500 nm thick on a mirror, with no reflection at its front, absorbs 13.0. With only the radiative loss of a perfect absorber with that gap, a film's efficiency would be 14.3%. That counts only direct absorption. With so indirect a gap a real film also absorbs with a phonon's help, as silicon does, and could be far more efficient.", "Spin–orbit coupling, which is left out, narrows the band gap by 0.12 eV, but hardly changes the least direct one."]}, "run_times": {"this_property": ["HSE06 single point with band energies (8 atoms, 5×5×5 k-mesh, bands at 5 k-points): 2.4 min on 16 vCPUs (AMD EPYC).", "r²SCAN+rVV10 single point with independent-particle optics, 2 runs (8 atoms, 5×5×5 k-mesh): 19 s (1 k-point for the optics, 20 empty bands) and 70 s (43 empty bands) on 4 vCPUs.", "Together these used 45 vCPU-minutes."]}}